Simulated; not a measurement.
{"material": "amorphous Fe₃₉Co₃₃B₂₈", "nominal_atomic_percent": {"B": 28.0, "Co": 33.0, "Fe": 39.0}, "how_its_cells_were_made": "The learned potential PET-OMat-S 1.0 cooled 4 melts of about 100 atoms (starting temperature 2500 to 2700 K) at 69 to 73 K/ps, with its pressure corrected to DFT's, to 45% of their starting temperature, and then to 300 K in a few ps. VASP, in r²SCAN at one k-point, with collinear spin from a ferromagnetic start, then relaxed each glass's atoms and volume at 0 K. So fast a quench leaves more disorder than a real glass has, and the composition may really crystallise or unmix.", "cell": "Number 3 of 4. One cell's values scatter about the glass's.", "atoms_in_the_cell": {"B": 28, "Co": 32, "Fe": 38}, "structure": {"method": "A learned potential's quench, relaxed in r²SCAN by VASP.", "cubic_cell_side_angstrom": 9.797, "positions_angstrom": {"B": [[4.46, 1.14, 4.17], [4.08, 0.61, 9.39], [6.54, 6.02, 5.98], [3.66, 7.3, 6.61], [9.04, 2.07, 9.27], [3.96, 4.62, 3.62], [9.4, 8.69, 3.21], [0.01, 0.72, 2.25], [8.32, 6.87, 0.81], [4.69, 7.69, 2.71], [7.01, 5.32, 7.75], [0.64, 3.51, 3.68], [0.05, 7.26, 5.83], [2.78, 6.08, 3.96], [8.29, 0.35, 9.28], [6.18, 7.99, 8.26], [7.53, 5.21, 4.54], [7.28, 9.23, 5.36], [0.26, 4.66, 8.33], [8.17, 1.07, 5.52], [1.05, 2.62, 5.25], [4.15, 1.4, 2.49], [2.22, 6.8, 0.62], [2.28, 3.49, 0.73], [6.46, 0.2, 1.88], [0.98, 0.08, 3.65], [7.35, 2.08, 6.81], [4.32, 3.81, 7.28]], "Co": [[4.49, 9.38, 1.53], [4.01, 0.15, 5.89], [7.59, 5.76, 2.43], [6.06, 1.98, 3.05], [3.7, 7.74, 4.67], [5.9, 6.63, 4.06], [9.67, 1.66, 4.01], [8.57, 5.88, 8.85], [2.73, 6.9, 8.43], [2.53, 4.68, 7.74], [2.87, 7.26, 2.33], [0.6, 4.11, 6.48], [0.39, 7.61, 0.01], [0.03, 9.17, 7.88], [1.19, 8.93, 1.92], [6.13, 9.59, 9.59], [1.95, 8.52, 6.7], [4.0, 3.4, 1.92], [4.58, 7.41, 0.25], [4.38, 5.45, 5.55], [9.41, 9.26, 5.34], [6.41, 3.82, 1.35], [2.0, 6.28, 5.9], [7.92, 8.15, 9.12], [5.99, 4.2, 3.75], [7.09, 1.98, 8.91], [0.59, 2.72, 1.7], [4.97, 5.69, 2.08], [5.73, 3.91, 8.85], [6.16, 1.25, 5.37], [3.59, 2.76, 9.07], [8.55, 9.05, 1.39]], "Fe": [[2.61, 2.57, 6.67], [0.46, 0.58, 0.13], [0.01, 5.46, 4.28], [1.09, 2.86, 8.87], [1.13, 5.18, 0.21], [8.12, 7.41, 4.35], [4.43, 2.98, 5.11], [0.56, 6.6, 7.69], [6.57, 7.85, 1.81], [1.76, 0.62, 5.45], [8.43, 3.66, 2.94], [6.46, 5.96, 0.07], [3.73, 5.11, 0.13], [0.09, 6.71, 2.2], [2.56, 8.85, 0.03], [2.43, 2.21, 3.58], [7.97, 7.66, 6.85], [2.61, 1.35, 1.04], [5.69, 7.95, 6.1], [5.07, 1.66, 7.57], [4.31, 8.83, 7.99], [8.31, 3.25, 5.29], [5.03, 6.1, 7.78], [5.64, 9.17, 3.85], [3.06, 9.57, 3.38], [9.74, 1.63, 6.91], [2.27, 4.26, 4.82], [8.01, 1.65, 1.37], [1.25, 7.79, 4.17], [7.3, 0.08, 7.37], [8.61, 4.02, 0.48], [6.25, 3.89, 6.4], [5.33, 1.8, 0.74], [1.97, 4.8, 2.43], [2.35, 0.71, 8.1], [8.54, 5.51, 6.3], [8.37, 3.57, 7.87], [7.79, 0.3, 3.51]]}}, "density": {"method": "The volume that VASP's r²SCAN gave after the learned potential's quench.", "known_error": "Against 31 measured amorphous metals it was 3% high on average, and its root-mean-square error in a change was 9%.", "g_per_cm3": 7.61}}